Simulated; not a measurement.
{"molecule": "Ru(CO)(tBu-dad)", "what": "How carbonyl(1,4-di-tert-butyl-1,4-diazabutadiene)ruthenium ionises, takes up an electron and breaks into ions, in the gas", "formula": "C11H20N2ORu", "ligands": {"CO": "carbonyl", "tBu-dad": "1,4-di-tert-butyl-1,4-diazabutadiene"}, "about": "Each species is calculated as one molecule in vacuum, in its lowest form found. Molecules are chosen to fill series, and some have never been made.", "series": ["The ions of Ru(CO)L (L neutral), in the gas", "The ions of Ru(CO)ₙ(tBu-dad), in the gas", "Ions by the loss of CO from Ru(CO)L (L neutral), in the gas", "Ions by the loss of CO from Ru(CO)ₙ(tBu-dad), in the gas", "Ions by the loss of L from Ru(CO)L (L neutral), in the gas", "Ions by the loss of tBu-dad from Ru(CO)ₙ(tBu-dad), in the gas"], "method": {"program": "PySCF 2.15.1, with density fitting. Our own code converges most of its orbitals, by direct minimisation, moves the atoms, and does some of its sums in a faster order.", "structures": "Relaxed in ωB97X-D3(BJ) and def2-TZVP (def2-SVP on C and H past 12 atoms), with core potentials beyond Kr, and with diffuse s and p functions for an anion. Differences of its forces gave the harmonic vibrations. Hirshfeld's charges and spins rest on spherical, spin-restricted Hartree–Fock atoms in their ground configurations, with fractional fillings.", "search": "A neutral's shapes, conformers and spins were searched with the learned potential OrbMol-v2, and then with DFT. Each ion was relaxed in its likely spins, first in def2-SVP, from the neutral's structure, from forms that the potential proposed and, with up to 8 atoms, from stretched and bent ones. It's the lowest form that any start reached, even if its bonds changed. Other isomers weren't searched for, and may lie lower.", "energies": "Differences of single points on those structures, with all electrons and scalar relativity (X2C), in x2c-TZVPPall with diffuse s, p and d functions (on H, x2c-TZVPall with a diffuse s). Each electronic state is the lowest found in ωB97X-D3(BJ), and the other methods start from it. Open shells are unrestricted, and so is a singlet where that was found to lower it. The main method is ωB97M-V, whose VV10 term is added after convergence, and B2GP-PLYP is a double hybrid. Each species has the spin that is lowest in ωB97M-V, unless all three other functionals put another lower. PBE0, and r²SCAN more so, tend to spread a hole or an extra electron too widely, which makes such ions too stable. An anion counts only if it holds its electron, in ωB97M-V and at its own structure, since the energy of one that doesn't depends on the basis.", "shared_terms": "Every method's value includes the same spin–orbit shift, from two-component X2C with Boettger's screening, in a split-valence basis, with 30% exact and 70% non-collinear Slater exchange, whose spin part is scaled where a transition metal's spin would otherwise change. In tests that scaling itself lowered a state by up to 0.14 eV (2% of an ionisation energy), and which states had it isn't recorded. The shift can also miss much of a degenerate level's lowering, which matters most in small radicals of heavy metals. Adiabatic values and thresholds are for 0 K, with the same unscaled zero-point energies. Vertical ones have none. An affinity is positive where the anion lies below the neutral.", "neutrals_whose_search_was_refined_in_PBE0-D3(BJ)_in_dft": ["Ru(tBu-dad)", "CO", "tBu-dad"]}, "checks_against_measurements": ["On 24 measured vertical ionisation energies of transition metals' compounds (d⁰ and d¹⁰ halides and oxides, metallocenes and two carbonyls), ωB97M-V is off by a mean of 0.22 eV (2.3%), which passes the limit of 5% that was set beforehand, as do its trends. It had no case like this one, so this counts as unchecked.", "On 23 measured adiabatic ionisation energies of transition metals' compounds (small oxides, carbonyls, Cp compounds and three monofluorides), ωB97M-V is off by a mean of 0.22 eV (2.9%), which passes the limit of 5% that was set beforehand, as do its trends. It had no case like this one, so this counts as unchecked.", "On 36 measured adiabatic electron affinities of transition metals' compounds (mostly oxides and carbonyls, with only two halides), ωB97M-V is off by a mean of 0.20 eV (9.8%), which passes the limit of 12% that was set beforehand, as do its trends. It had no case like this one, so this counts as unchecked.", "On 14 measured vertical detachment energies (two thirds of them of metal halides' closed-shell anions), ωB97M-V is off by a mean of 0.13 eV (2.7%), but that is too few to judge. It gave no value for 1 more. Its mean signed error is -2.0%, and its largest is 0.22 eV. Its differences between related molecules are 17% off, and 5 of the 5 that are clearly not zero have the right sign. The other methods' mean errors are PBE0-D3(BJ) 11.1% on 14, r²SCAN-D4 15.0% on 14, B2GP-PLYP-D3(BJ) 5.4% on 14, CCSD(T) 1.2% on 14.", "On 16 measured thresholds of dissociative ionisation (of halomethanes, three hydrides and three carbonyls), ωB97M-V is off by a mean of 0.25 eV (2.1%), which passes the limit of 3% that was set beforehand, as do its trends. It had no case like this one, so this counts as unchecked.", "Vertical affinities and the other thresholds have no check of their own."], "check_of_the_search": "120 of these molecules, of up to 25 atoms, were drawn at random and calculated again from other starts, with twice the search. Of 63 main-group ones, 59 kept their ionisation energies and adiabatic affinity within 0.05 eV (about 0.5% of an ionisation energy), and in 1 a value changed by over 0.2 eV or only one search found the ion. Of 57 with a transition metal, 54 kept their ionisation energies and adiabatic affinity within 0.05 eV (about 0.5% of an ionisation energy), and in none a value changed by over 0.2 eV or only one search found the ion.", "check_in_a_second_code": "Psi4 1.11 repeated ωB97M-V's single points for 56 small molecules drawn at random, from its own first guess and with no search for the electronic state. Of 99 adiabatic ionisation energies and affinities, 88 agree within 0.02 eV (about 0.2% of an ionisation energy, or 1% of an affinity), and 9 differ by over 0.1 eV. In 8 of those Psi4's total energies are the higher, as they would be if it stopped in a higher state. The median difference is 0.3 meV. ", "doubts": ["Some of these results are doubtful; see the notes after them."], "ionisation": {"vertical_ionisation_energy": {"eV": {"ωB97M-V": 6.23, "PBE0-D3(BJ)": 6.24, "r²SCAN-D4": 6.27, "B2GP-PLYP-D3(BJ)": 6.63}, "agreement": "They agree on its sign, and span 0.40 eV (6% of ωB97M-V's).", "of_which_eV": {"spin–orbit": 0.0}}, "adiabatic_ionisation_energy": {"the_ion_is": "rearranged", "eV": {"ωB97M-V": 5.72, "PBE0-D3(BJ)": 5.96, "r²SCAN-D4": 6.18, "B2GP-PLYP-D3(BJ)": 6.36}, "agreement": "They agree on its sign, and span 0.64 eV (11% of ωB97M-V's).", "of_which_eV": {"zero-point": 0.06, "spin–orbit": -0.01}}, "the_ion's_relaxation_from_the_neutral's_structure_in_ωB97M-V_eV": -0.57, "the_orbital_that_is_emptied_in_ωB97M-V": {"percent_on": {"C 2p": 33, "N 2p": 27, "Ru 4d": 24, "C 2s": 5, "beyond the free atoms' filled and partly filled shells": 6}, "rms_radius_Å": 2.1, "without_that_electron_it_is_a": "doublet"}, "notes": ["Ru(CO)(tBu-dad)⁺ has 1 new Ru–H contact at a bonding distance (2.01 Å).", "A spectrum is unlikely to show the adiabatic value, since that form is so unlike the neutral, and a barrier may lie between them."]}, "attachment": {"vertical_electron_affinity": {"eV": {"ωB97M-V": 0.27, "PBE0-D3(BJ)": 0.3, "r²SCAN-D4": 0.32, "B2GP-PLYP-D3(BJ)": 0.15}, "agreement": "They agree on its sign, and span 0.17 eV (63% of ωB97M-V's).", "of_which_eV": {"spin–orbit": 0.0}}, "adiabatic_electron_affinity": {"eV": {"ωB97M-V": 0.95, "PBE0-D3(BJ)": 0.87, "r²SCAN-D4": 0.93, "B2GP-PLYP-D3(BJ)": 0.65}, "agreement": "They agree on its sign, and span 0.30 eV (32% of ωB97M-V's).", "of_which_eV": {"zero-point": 0.06, "spin–orbit": 0.01}}, "anion's_vertical_detachment_energy": {"eV": {"ωB97M-V": 1.44, "PBE0-D3(BJ)": 1.36, "r²SCAN-D4": 1.45, "B2GP-PLYP-D3(BJ)": 1.58}, "agreement": "They agree on its sign, and span 0.22 eV (15% of ωB97M-V's).", "of_which_eV": {"spin–orbit": -0.01}}, "the_ion's_relaxation_from_the_neutral's_structure_in_ωB97M-V_eV": -0.61, "the_extra_electron's_orbital_in_the_relaxed_anion_in_ωB97M-V": {"percent_on": {"Ru 4d": 67, "N 2p": 11, "Ru 5s": 9, "C 2p": 8}, "rms_radius_Å": 1.6, "without_that_electron_it_is_a": "triplet"}}, "breaking": {"a_threshold_is": "The least energy that an electron has to bring, for two parts at rest in their lowest forms. An ion can appear later than that, since no barrier or rate of breaking is calculated, and attachment happens only at the molecule's resonances, which aren't calculated either. A negative threshold means that the step gives out energy. To break a bond into neutrals or an ion pair, an electron usually has to excite the molecule first, which can take several eV more than the energy given. Only the breaks that are listed were calculated, and another, such as one within a ligand or the loss of H2 or HX, may need less.", "breaks": [{"parts": [{"species": "Ru(tBu-dad)", "name": "(1,4-di-tert-butyl-1,4-diazabutadiene)ruthenium", "spins": {"Ru(tBu-dad)": "triplet", "Ru(tBu-dad)⁺": "doublet", "Ru(tBu-dad)⁻": "doublet"}, "in_ωB97M-V_eV": {"adiabatic ionisation energy": 5.18, "adiabatic electron affinity": 0.54}}, {"species": "CO", "name": "carbon monoxide", "spins": {"CO": "singlet", "CO⁺": "doublet"}, "in_ωB97M-V_eV": {"adiabatic ionisation energy": 14.21}, "notes": ["No form of CO⁻ was found that holds its electron and lies less than 1 eV above CO, in ωB97X-D3(BJ) and without zero-point energy."]}], "thresholds": [{"bond dissociation energy at 0 K": "Ru(CO)(tBu-dad) → Ru(tBu-dad) + CO", "eV": {"ωB97M-V": 2.05, "PBE0-D3(BJ)": 2.48, "r²SCAN-D4": 2.71, "B2GP-PLYP-D3(BJ)": 2.86}, "agreement": "They agree on its sign, and span 0.81 eV (40% of ωB97M-V's).", "of_which_eV": {"zero-point": -0.14, "spin–orbit": -0.02}}, {"dissociative ionisation": "e⁻ + Ru(CO)(tBu-dad) → Ru(tBu-dad)⁺ + CO + 2 e⁻", "eV": {"ωB97M-V": 7.23, "PBE0-D3(BJ)": 7.68, "r²SCAN-D4": 7.98, "B2GP-PLYP-D3(BJ)": 8.16}, "agreement": "They agree on its sign, and span 0.93 eV (13% of ωB97M-V's).", "of_which_eV": {"zero-point": -0.07, "spin–orbit": -0.02}, "dissociation_energy_of_Ru(CO)(tBu-dad)⁺_into_these_in_ωB97M-V_eV": 1.51}, {"dissociative ionisation": "e⁻ + Ru(CO)(tBu-dad) → Ru(tBu-dad) + CO⁺ + 2 e⁻", "eV": {"ωB97M-V": 16.26, "PBE0-D3(BJ)": 16.46, "r²SCAN-D4": 16.55, "B2GP-PLYP-D3(BJ)": 16.88}, "agreement": "They agree on its sign, and span 0.62 eV (4% of ωB97M-V's).", "of_which_eV": {"zero-point": -0.14, "spin–orbit": -0.02}, "dissociation_energy_of_Ru(CO)(tBu-dad)⁺_into_these_in_ωB97M-V_eV": 10.55}, {"dissociative attachment": "e⁻ + Ru(CO)(tBu-dad) → Ru(tBu-dad)⁻ + CO", "eV": {"ωB97M-V": 1.51, "PBE0-D3(BJ)": 2.02, "r²SCAN-D4": 2.15, "B2GP-PLYP-D3(BJ)": 2.27}, "agreement": "They agree on its sign, and span 0.76 eV (50% of ωB97M-V's).", "of_which_eV": {"zero-point": -0.22, "spin–orbit": -0.02}, "dissociation_energy_of_Ru(CO)(tBu-dad)⁻_into_these_in_ωB97M-V_eV": 2.46}, {"ion pair": "e⁻ + Ru(CO)(tBu-dad) → Ru(tBu-dad)⁻ + CO⁺ + e⁻", "eV": {"ωB97M-V": 15.72, "PBE0-D3(BJ)": 15.99, "r²SCAN-D4": 15.98, "B2GP-PLYP-D3(BJ)": 16.29}, "agreement": "They agree on its sign, and span 0.57 eV (4% of ωB97M-V's).", "of_which_eV": {"zero-point": -0.22, "spin–orbit": -0.02}}]}, {"parts": [{"species": "Ru(CO)", "name": "carbonylruthenium", "spins": {"Ru(CO)": "triplet", "Ru(CO)⁺": "quartet", "Ru(CO)⁻": "doublet"}, "in_ωB97M-V_eV": {"adiabatic ionisation energy": 7.4, "adiabatic electron affinity": 0.92}}, {"species": "tBu-dad", "name": "1,4-di-tert-butyl-1,4-diazabutadiene", "spins": {"tBu-dad": "singlet", "tBu-dad⁺": "doublet", "tBu-dad⁻": "doublet"}, "in_ωB97M-V_eV": {"adiabatic ionisation energy": 8.34, "adiabatic electron affinity": 0.17}, "notes": ["In ωB97M-V the form found of tBu-dad⁺ lies 0.15 eV above (CH3)2CNCHCHNC(CH3)3⁺ (rearranged) and CH3, so it's at best metastable, and a loose complex of those would be lower."]}], "thresholds": [{"bond dissociation energy at 0 K": "Ru(CO)(tBu-dad) → Ru(CO) + tBu-dad", "eV": {"ωB97M-V": 2.45, "PBE0-D3(BJ)": 2.76, "r²SCAN-D4": 3.05, "B2GP-PLYP-D3(BJ)": 3.2}, "agreement": "They agree on its sign, and span 0.75 eV (31% of ωB97M-V's).", "of_which_eV": {"zero-point": -0.05, "spin–orbit": -0.02}}, {"dissociative ionisation": "e⁻ + Ru(CO)(tBu-dad) → Ru(CO)⁺ + tBu-dad + 2 e⁻", "eV": {"ωB97M-V": 9.84, "PBE0-D3(BJ)": 10.34, "r²SCAN-D4": 10.85, "B2GP-PLYP-D3(BJ)": 10.88}, "agreement": "They agree on its sign, and span 1.04 eV (11% of ωB97M-V's).", "of_which_eV": {"zero-point": -0.05, "spin–orbit": -0.01}, "dissociation_energy_of_Ru(CO)(tBu-dad)⁺_into_these_in_ωB97M-V_eV": 4.13}, {"dissociative ionisation": "e⁻ + Ru(CO)(tBu-dad) → Ru(CO) + tBu-dad⁺ + 2 e⁻", "eV": {"ωB97M-V": 10.79, "PBE0-D3(BJ)": 10.89, "r²SCAN-D4": 11.07, "B2GP-PLYP-D3(BJ)": 11.58}, "agreement": "They agree on its sign, and span 0.79 eV (7% of ωB97M-V's).", "of_which_eV": {"zero-point": -0.1, "spin–orbit": -0.02}, "dissociation_energy_of_Ru(CO)(tBu-dad)⁺_into_these_in_ωB97M-V_eV": 5.07}, {"dissociative attachment": "e⁻ + Ru(CO)(tBu-dad) → Ru(CO)⁻ + tBu-dad", "eV": {"ωB97M-V": 1.53, "PBE0-D3(BJ)": 1.72, "r²SCAN-D4": 1.85, "B2GP-PLYP-D3(BJ)": 2.13}, "agreement": "They agree on its sign, and span 0.60 eV (39% of ωB97M-V's).", "of_which_eV": {"zero-point": -0.05, "spin–orbit": -0.03}, "dissociation_energy_of_Ru(CO)(tBu-dad)⁻_into_these_in_ωB97M-V_eV": 2.49}, {"dissociative attachment": "e⁻ + Ru(CO)(tBu-dad) → Ru(CO) + tBu-dad⁻", "eV": {"ωB97M-V": 2.27, "PBE0-D3(BJ)": 2.47, "r²SCAN-D4": 2.63, "B2GP-PLYP-D3(BJ)": 3.1}, "agreement": "They agree on its sign, and span 0.83 eV (37% of ωB97M-V's).", "of_which_eV": {"zero-point": -0.18, "spin–orbit": -0.02}, "dissociation_energy_of_Ru(CO)(tBu-dad)⁻_into_these_in_ωB97M-V_eV": 3.23}, {"ion pair": "e⁻ + Ru(CO)(tBu-dad) → Ru(CO)⁺ + tBu-dad⁻ + e⁻", "eV": {"ωB97M-V": 9.67, "PBE0-D3(BJ)": 10.05, "r²SCAN-D4": 10.43, "B2GP-PLYP-D3(BJ)": 10.78}, "agreement": "They agree on its sign, and span 1.11 eV (11% of ωB97M-V's).", "of_which_eV": {"zero-point": -0.18, "spin–orbit": -0.01}}]}], "notes": ["In ωB97M-V the lowest dissociative ionisation here is e⁻ + Ru(CO)(tBu-dad) → Ru(tBu-dad)⁺ + CO + 2 e⁻, at 7.23 eV. It's the lowest in the other methods too.", "In ωB97M-V the lowest dissociative attachment here is e⁻ + Ru(CO)(tBu-dad) → Ru(tBu-dad)⁻ + CO, at 1.51 eV. Another is lower in PBE0-D3(BJ), r²SCAN-D4 and B2GP-PLYP-D3(BJ)."]}, "structures": [{"species": "Ru(CO)(tBu-dad)", "spin": "singlet", "spins_relaxed": ["singlet", "triplet", "quintet"], "electronic_energies_of_other_low_spins_over_this_one_eV": {"triplet": {"ωB97M-V": 0.08, "PBE0-D3(BJ)": 0.17, "r²SCAN-D4": 0.31, "B2GP-PLYP-D3(BJ)": 0.63}}, "starts_relaxed": {"by the learned potential": 114, "by DFT": 5}, "in_ωB97X-D3(BJ)": {"parts": [{"part": "Ru", "count": 1, "Hirshfeld_charge_e": 0.32}, {"part": "CO", "count": 1, "distances_Å": {"Ru–C": 1.828}, "Hirshfeld_charge_e": -0.2}, {"part": "tBu-dad", "count": 1, "distances_Å": {"Ru–N": [1.912, 1.913]}, "Hirshfeld_charge_e": -0.12}], "angles_degrees": {"C–Ru–N": [105], "N–Ru–N": [81]}, "zero_point_energy_eV": 8.123, "atoms_Å": "Ru 0.000 0.000 0.000; C -1.709 -0.638 -0.115; O -2.689 -1.214 -0.349; C 0.958 -1.179 2.444; C 1.217 -2.261 1.384; C 2.625 -2.840 1.562; C 0.158 -3.368 1.480; N 1.103 -1.558 0.107; C 1.428 -2.089 -1.106; C 1.182 -1.243 -2.164; N 0.660 -0.040 -1.795; C 0.259 1.015 -2.727; C -0.038 2.228 -1.832; C 1.401 1.348 -3.694; C -1.001 0.596 -3.496; H 1.773 -0.441 2.455; H -0.010 -0.661 2.247; H 0.860 -1.608 3.453; H 2.736 -3.276 2.568; H 3.383 -2.053 1.432; H 2.824 -3.636 0.829; H 0.217 -3.888 2.449; H 0.305 -4.110 0.681; H -0.851 -2.943 1.367; H 1.850 -3.092 -1.199; H 1.385 -1.485 -3.210; H -0.499 3.052 -2.398; H -0.778 1.960 -1.042; H 0.883 2.600 -1.359; H 1.132 2.213 -4.321; H 1.615 0.502 -4.364; H 2.319 1.587 -3.136; H -1.326 1.394 -4.184; H -1.821 0.375 -2.797; H -0.805 -0.310 -4.089"}}, {"species": "Ru(CO)(tBu-dad)⁺", "spin": "doublet", "⟨S²⟩_in_ωB97M-V": 0.75, "spins_relaxed": ["doublet", "quartet"], "starts_relaxed": {"by the learned potential": 60, "by DFT": 5}, "in_ωB97X-D3(BJ)": {"parts": [{"part": "Ru", "count": 1, "Hirshfeld_charge_e": 0.34, "Hirshfeld_spin": 0.99}, {"part": "CO", "count": 1, "distances_Å": {"Ru–C": 1.923}, "Hirshfeld_charge_e": -0.03, "Hirshfeld_spin": -0.01}, {"part": "tBu-dad", "count": 1, "distances_Å": {"Ru–N": [2.008, 2.1]}, "Hirshfeld_charge_e": 0.69, "Hirshfeld_spin": 0.02}], "angles_degrees": {"C–Ru–N": [106, 176], "N–Ru–N": [78]}, "zero_point_energy_eV": 8.188, "atoms_Å": "Ru 0.000 0.000 0.000; C 1.098 1.568 -0.189; O 1.758 2.478 -0.374; C -2.384 -2.853 -1.754; C -1.038 -2.380 -1.215; C -0.078 -3.547 -0.957; C -0.386 -1.326 -2.141; N -1.170 -1.630 0.048; C -1.897 -1.826 1.073; C -1.684 -0.822 2.133; N -0.850 0.134 1.916; C -0.661 1.124 3.047; C -0.163 0.362 4.283; C -2.004 1.819 3.309; C 0.378 2.166 2.650; H -3.086 -2.013 -1.865; H -2.246 -3.321 -2.741; H -2.834 -3.608 -1.092; H 0.127 -4.076 -1.899; H 0.877 -3.190 -0.542; H -0.521 -4.263 -0.249; H 0.002 -1.781 -3.064; H -1.092 -0.533 -2.433; H 0.572 -0.890 -1.705; H -2.612 -2.650 1.181; H -2.231 -0.908 3.077; H -0.907 -0.351 4.669; H 0.052 1.078 5.089; H 0.765 -0.186 4.057; H -2.770 1.124 3.685; H -1.867 2.602 4.068; H -2.382 2.296 2.391; H 0.535 2.853 3.494; H 1.345 1.700 2.413; H 0.038 2.766 1.794"}}, {"species": "Ru(CO)(tBu-dad)⁻", "spin": "doublet", "⟨S²⟩_in_ωB97M-V": 0.76, "spins_relaxed": ["doublet", "quartet"], "electronic_energies_of_other_low_spins_over_this_one_eV": {"quartet": {"ωB97M-V": 0.19, "PBE0-D3(BJ)": 0.09, "r²SCAN-D4": 0.12, "B2GP-PLYP-D3(BJ)": 0.2}}, "starts_relaxed": {"by the learned potential": 56, "by DFT": 6}, "in_ωB97X-D3(BJ)": {"parts": [{"part": "Ru", "count": 1, "Hirshfeld_charge_e": 0.22, "Hirshfeld_spin": 0.86}, {"part": "CO", "count": 1, "distances_Å": {"Ru–C": 1.834}, "Hirshfeld_charge_e": -0.39, "Hirshfeld_spin": -0.04}, {"part": "tBu-dad", "count": 1, "distances_Å": {"Ru–N": [1.97, 2.025]}, "Hirshfeld_charge_e": -0.83, "Hirshfeld_spin": 0.18}], "angles_degrees": {"C–Ru–N": [102, 177], "N–Ru–N": [82]}, "zero_point_energy_eV": 8.059, "atoms_Å": "Ru 0.000 0.000 0.000; C -1.644 0.796 -0.161; O -2.717 1.283 -0.198; C 0.518 -1.575 2.131; C 1.961 -1.466 1.597; C 2.760 -0.488 2.478; C 2.638 -2.847 1.602; N 1.764 -0.961 0.254; C 2.766 -0.446 -0.540; C 2.374 0.526 -1.408; N 1.059 1.015 -1.315; C 0.608 2.050 -2.265; C 0.052 3.250 -1.478; C 1.736 2.592 -3.166; C -0.477 1.469 -3.190; H 0.018 -0.568 2.075; H -0.055 -2.313 1.546; H 0.465 -1.856 3.197; H 2.846 -0.846 3.521; H 2.266 0.496 2.470; H 3.776 -0.355 2.073; H 2.729 -3.260 2.623; H 3.652 -2.775 1.173; H 2.059 -3.550 0.982; H 3.791 -0.842 -0.528; H 3.051 0.897 -2.178; H -0.322 4.034 -2.163; H -0.765 2.941 -0.817; H 0.849 3.678 -0.849; H 1.332 3.398 -3.800; H 2.142 1.815 -3.834; H 2.564 3.010 -2.572; H -0.828 2.224 -3.916; H -1.334 1.113 -2.605; H -0.068 0.608 -3.742"}}], "notes_on_the_results": {"doubts": ["ωB97M-V lies 0.51 eV outside the other functionals' range for e⁻ + Ru(CO)(tBu-dad) → Ru(tBu-dad)⁻ + CO (and over 0.3 eV for 5 more thresholds), so the main value is unsure. In smaller compounds of transition metals where it did so, CCSD(T) usually lay towards the others.", "The triplet of Ru(CO)(tBu-dad) lies too close to its singlet to be sure of its spin.", "The methods disagree on the spin of Ru(tBu-dad): the singlet is lower in r²SCAN-D4, by up to 0.09 eV. The relaxed Ru(tBu-dad) is taken as the triplet in every method.", "In the reference determinant of B2GP-PLYP-D3(BJ), Ru(tBu-dad)⁺ is a mixture of spins (⟨S²⟩ is 1.22, against 0.75 for a pure doublet), which makes B2GP-PLYP-D3(BJ) less sure.", "In the reference determinant of B2GP-PLYP-D3(BJ), Ru(CO)⁻ is a mixture of spins (⟨S²⟩ is 1.43, against 0.75 for a pure doublet), which makes B2GP-PLYP-D3(BJ) less sure."]}, "run_times": ["search over shapes, conformers and spins, with the learned potential OrbMol-v2, 2 runs (3 to 35 atoms): 12 to 491 s each on 4 vCPUs (AMD EPYC).", "ωB97X-D3(BJ) relaxations of a neutral species, with its vibrations, and its single points in four functionals and with spin–orbit coupling, and its ions at that structure, its Hartree–Fock orbitals and its dipole in small fields, in PySCF, 3 runs (32 to 35 atoms): 1,728 to 7,592 s each on 16 vCPUs (AMD EPYC, Intel Xeon).", "search over the ions' shapes, conformers and spins, with the learned potential OrbMol-v2, 4 runs (3 to 35 atoms): 22 to 529 s each on 4 vCPUs (AMD EPYC).", "ωB97X-D3(BJ) relaxations of a cation, with its vibrations, and its single points in four functionals and with spin–orbit coupling, in PySCF, 3 runs (32 to 35 atoms): 2,432 to 6,960 s each on 16 vCPUs (AMD EPYC).", "ωB97X-D3(BJ) relaxations of an anion, with its vibrations, and its single points in four functionals and with spin–orbit coupling, in PySCF, 3 runs (32 to 35 atoms): 2,198 to 19,904 s each on 16 vCPUs (AMD EPYC, Intel Xeon).", "ωB97X-D3(BJ) relaxations of a neutral species, with its vibrations, and its single points in four functionals and with spin–orbit coupling, and its ions at that structure, its Hartree–Fock orbitals and its dipole in small fields, in PySCF, 2 runs (2 to 3 atoms): 21 to 470 s each on 4 vCPUs (AMD EPYC).", "ωB97X-D3(BJ) relaxations of a cation, with its vibrations, and its single points in four functionals and with spin–orbit coupling, in PySCF, 2 runs (2 to 3 atoms): 26 to 203 s each on 4 vCPUs (AMD EPYC, Intel Xeon).", "ωB97X-D3(BJ) relaxations of an anion, in PySCF (2 atoms): 14 s on 4 vCPUs (AMD EPYC).", "ωB97X-D3(BJ) relaxations of an anion, with its vibrations, and its single points in four functionals and with spin–orbit coupling, in PySCF (3 atoms): 444 s on 4 vCPUs (AMD EPYC)."]}